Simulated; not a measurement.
{"formula": "Rb5ICl4", "space_group": "C2/m", "property": "spin–orbit splittings at the band edges", "method": {"name": "r²SCAN with spin–orbit coupling", "program": "dft", "known_error": "In our tests on 11 semiconductors with no atom heavier than tellurium, r²SCAN's split-off energies were typically 5% under the measured ones (in Carrier and Wei, arXiv:cond-mat/0403409), while its gaps are usually too narrow, and its spin splittings have had only one test against measurement (Sakano et al., arXiv:1205.3005)."}, "notes": ["The bands, and so the gap, were made self-consistent with spin–orbit coupling, with no atom moved.", "The crystal has an inversion, which with time reversal keeps every level twofold, so no band's spins are split.", "The remaining notes are on the crystal's structure and ground state.", "The gap of a halide in r²SCAN+rVV10 is typically 25 to 35% too narrow, by our tests.", "With spin–orbit coupling a gap in r²SCAN+rVV10 is usually too narrow, so it needn't be nearer the real one than the gap without."], "caution": "Some of these results are doubtful; see the notes after them.", "values": {"r²SCAN_gap_without_the_coupling_eV": 4.54, "r²SCAN_gap_with_the_coupling_eV": 4.37, "valence_top_at": "Γ", "conduction_bottom_at": "Γ", "valence_spin_splitting_meV": 0, "valence_spin_splitting_coefficient_α_eV_Å": 0, "conduction_spin_splitting_meV": 0, "conduction_spin_splitting_coefficient_α_eV_Å": 0}, "structure": {"cell": {"a": 15.664, "b": 4.738, "c": 11.604, "beta": 119.38}, "sites": [["Rb", "2a", 0, 0, 0], ["Rb", "4i", 0.2053, 0, 0.8178], ["Rb", "4i", 0.3868, 0, 0.6108], ["I", "2c", 0, 0, 0.5], ["Cl", "4i", 0.2044, 0, 0.291], ["Cl", "4i", 0.4055, 0, 0.1015]], "relaxed_in": "r²SCAN+rVV10", "starting_structure": "a calculated one from the Alexandria database"}, "ground_state": {"method": "r²SCAN+rVV10", "program": "dft", "energy_above_hull_meV_per_atom": 18, "magnetic_order": "none"}, "notes_on_the_results": {"notes": ["Without the coupling, the valence edge at Γ has three levels within 451 meV. With it, the second pair of levels there lies 350 meV lower than the first, and the third 1.03 eV lower. The closest fit to one threefold level has a split-off energy of 797 meV. That doesn't count as a value, since levels so far apart may be unrelated, and fit by chance.", "Without the coupling, the conduction edge isn't a threefold level that lies clear of the other bands, so it gets no split-off energy."]}, "run_times": {"this_property": ["r²SCAN single point, 2 runs (10 atoms): 7 s (30 k-points) and 13 s (108 k-points) on 4 vCPUs (Intel Xeon).", "r²SCAN single point with band energies (10 atoms, 30 k-points, bands at 63 k-points): 5 s on 16 vCPUs (AMD EPYC).", "r²SCAN single point with band energies (10 atoms, 30 k-points, bands at 5 k-points): 6 s on 4 vCPUs (Intel Xeon).", "r²SCAN+SOC single point with band energies (10 atoms, 30 k-points, with a search for the band edges over many further k-points): 6 s on 16 vCPUs (AMD EPYC).", "Together these used 4.7 vCPU-minutes."]}}